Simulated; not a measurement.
{"formula": "C12H26S2", "space_group": "P-1", "property": "orbital make-up of the electronic states", "method": {"name": "r²SCAN+rVV10, with Löwdin's projections of the states", "program": "our DFT code", "known_error": "In our tests on 61 crystals, our DFT code and VASP agreed within 0.05 eV on a centre and 1 point on a share nine times in ten, but another choice of orbitals often changes a share by 10 to 60% of itself, and typically moves a centre by 0.1 eV, or by 0.3 for an early metal's d and 0.7 for a metal's p."}, "notes": ["Our DFT code projects the states on free atoms' orbitals, made orthogonal by Löwdin's method, and our own script averages over energy, so counts and shares are approximate.", "A shell's centre is the mean energy of the middle 80% of its filled states, over all its element's atoms, and its marks are the means around their 10% and 90% points. Its count includes its share of the bonds, so a formally empty shell has one too.", "Energies are from the valence-band top, and states are counted down to −12 eV, or −17 for C 2p and S 3p. A shell may have gaps between its marks, so its centre is a mean and needn't be a level. Weight in a distant band can pull a mark far out, and the centre too.", "The shares of the highest filled and the lowest empty state are means over any states that are degenerate with them. Those within 0.3 eV can differ, since a flatter band nearby can outweigh that state.", "The rest of the states lies in shells that aren't named, such as most elements' outer s, or in no orbital, as between the atoms.", "The remaining notes are on the crystal's structure and ground state.", "In a crystal of molecules, the gap in r²SCAN+rVV10 was typically 35 to 45% narrower than by G₀W₀ in our tests."], "structure": {"cell": {"a": 3.969, "b": 5.205, "c": 15.419, "alpha": 85.18, "beta": 87.43, "gamma": 87.89}, "sites": [["C", "2i", 0.0358, 0.4442, 0.2156], ["C", "2i", 0.0713, 0.3038, 0.7456], ["C", "2i", 0.1743, 0.4918, 0.1224], ["C", "2i", 0.2143, 0.3427, 0.6523], ["C", "2i", 0.3092, 0.09, 0.6129], ["C", "2i", 0.4538, 0.1265, 0.5197], ["H", "2i", 0.0177, 0.4191, 0.9203], ["H", "2i", 0.029, 0.452, 0.6118], ["H", "2i", 0.1464, 0.8209, 0.2522], ["H", "2i", 0.1782, 0.6837, 0.7827], ["H", "2i", 0.0689, 0.0705, 0.0805], ["H", "2i", 0.0866, 0.9704, 0.6149], ["H", "2i", 0.2283, 0.3414, 0.2553], ["H", "2i", 0.2586, 0.198, 0.7864], ["H", "2i", 0.2704, 0.2373, 0.479], ["H", "2i", 0.3836, 0.6235, 0.1186], ["H", "2i", 0.4361, 0.4631, 0.6501], ["H", "2i", 0.3227, 0.7549, 0.4823], ["H", "2i", 0.4931, -0.0198, 0.6538], ["S", "2i", 0.3527, 0.206, 0.0747]], "relaxed_in": "r²SCAN+rVV10", "starting_structure": "a measured one from the Crystallography Open Database"}, "values": {"filled_shells": {"C 2p": {"electrons_per_atom": 3.2, "centre_eV": null, "lower_mark_eV": null, "upper_mark_eV": -2.3}, "H 1s": {"electrons_per_atom": 0.7, "centre_eV": -5.05, "lower_mark_eV": -9.9, "upper_mark_eV": -2.4}, "S 3p": {"electrons_per_atom": 4.4, "centre_eV": -2.49, "lower_mark_eV": -6.5, "upper_mark_eV": -0.2}}, "shares_within_0.3_eV_of_the_valence_band_top_percent": {"S 3p": 86, "C 2p": 9, "H 1s": 3, "the rest": 2}, "shares_within_0.3_eV_of_the_conduction_band_bottom_percent": {"S 3p": 32, "H 1s": 26, "C 2p": 14, "the rest": 29}, "shares_of_the_highest_filled_state_percent": {"S 3p": 88, "C 2p": 8, "H 1s": 2, "the rest": 1}, "shares_of_the_lowest_empty_state_percent": {"H 1s": 35, "S 3p": 31, "C 2p": 7, "the rest": 27}}, "ground_state": {"method": "r²SCAN+rVV10", "program": "our DFT code", "energy_above_hull_meV_per_atom": 40, "magnetic_order": "none"}, "notes_on_the_results": {"notes": ["Part of C 2p lies far down, among the s bands, which pull its lower mark down to −10.1 eV, and can pull its centre too, which comes out at −4.90 eV, so neither is given as a value.", "The remaining notes are on the crystal's structure and ground state.", "Its volume ends 11% smaller than in the measured structure from which it began. The calculation leaves out thermal and zero-point expansion."]}, "run_times": {"this_property": ["Our DFT code, r²SCAN+rVV10 single point with density of states (40 atoms, 105 k-points, 616-point k-mesh for the density of states): 56 s on 16 vCPUs (AMD EPYC)."]}}